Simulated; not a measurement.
{"formula": "TiIr3", "space_group": "Pm-3m", "property": "lattice thermal conductivity", "of": {"temperature_K": 300}, "method": {"name": "the phonons' Boltzmann equation with three-phonon, four-phonon and isotope scattering but none by electrons, and wave-like tunnelling between branches, on forces from r²SCAN", "program": "The DFT code, phono3py 4.13 and FourPhonon 1.3, with our own scripts for the force constants", "known_error": "In our test on six metals, against the lattice's part in published calculations that have the electrons' scattering, three came within 15% and three were about 2 to 4 times too high, and four carbides and nitrides that we checked for their high values were 4 to 9 times too high."}, "notes": ["The conductivity is a mean over directions, for the perfect lattice as it is at 0 K, whether or not that survives to this temperature.", "The force constants were fitted to the forces in 72 randomly displaced supercells, without the long-range forces of Born charges, which need a gap.", "In r²SCAN the crystal has no gap, or one of under 0.1 eV. Heat that electrons carry, which is most of a good metal's, is left out, and so is their scattering of phonons. In our test, InAs, InSb and black phosphorus, whose calculated gaps are under 0.1 eV, came within 13% of their measured conductivities. Cu, TiC and θ-TaN came within 15% of the lattice's part in published calculations that have that scattering, but W was 4 times as high. Al was about 2 to 3.5 times as high as published even without it.", "The strongest bonds set the cubic forces' share, which says little of a loosely held atom.", "The carriers' medians are weighted by the heat that each mode carries, and that of the free path needn't be the product of the other two. These medians follow whichever modes still carry the heat, so more scattering can raise them.", "Branches are counted from the lowest at each wavevector.", "The phonons' mesh has 3,375 wavevectors, and a listed mode's share of the heat is that of all its equivalent wavevectors together. The modes nearest Γ also stand for the longer waves that the mesh misses, so their shares, and those of the lowest frequencies, depend on the mesh.", "Tunnelling between branches is in the conductivity, and is left out of the shares of the heat and of the medians. Tunnelling isn't calculated again for any figure in grains, with one isotope or without four-phonon scattering.", "The grains' walls are taken to scatter every phonon.", "The heat capacity and the diffusivity too are the vibrations' alone.", "The supercells' electrons are smeared by 0.2 eV, which weakens any anomaly that comes from the Fermi surface.", "Wavevectors q are in the reciprocal axes of the conventional cell.", "The values leave out spin–orbit coupling."], "caution": "Some of these results are doubtful; see the notes after them.", "values": {"conductivity_W_per_m_K": 16, "isotopically_pure_conductivity_W_per_m_K": 16, "conductivity_in_100_nm_grains_W_per_m_K": 9.8, "lattice_thermal_diffusivity_mm2_per_s": 5.8, "isochoric_heat_capacity_MJ_per_m3_K": 2.75, "heat_carriers": {"median_free_path_nm": 44, "median_speed_km_per_s": 2.6, "median_lifetime_ps": 17, "percent_of_heat_capacity_that_carries_half_the_heat": 2.3}, "frequency_below_which_heat_is_carried_cm-1": {"50%": 85, "90%": 152}, "percent_of_heat_by_frequency_cm-1": {"0 to 40": 17, "40 to 60": 14, "60 to 80": 17, "80 to 100": 17, "100 to 120": 11, "120 to 140": 7, "140 to 160": 11, "160 to 180": 2, "over 180": 5}, "percent_of_heat_by_branch": {"1": 26, "2": 19, "3": 31, "4": 4, "5": 2, "6": 5, "7 to 12": 12}, "modes_that_carry_the_most_heat": [{"branch": 3, "at": "q = (1/15, 0, 0)", "equivalent_wavevectors": 6, "frequency_cm-1": 30, "speed_km_per_s": 5.1, "lifetime_ps": 220, "percent_of_heat": 8.8}, {"branch": 1, "at": "q = (1/15, 1/15, 0)", "equivalent_wavevectors": 12, "frequency_cm-1": 21, "speed_km_per_s": 2.6, "lifetime_ps": 200, "percent_of_heat": 3.4}, {"branch": 3, "at": "q = (2/15, 1/15, 0)", "equivalent_wavevectors": 24, "frequency_cm-1": 69, "speed_km_per_s": 4.9, "lifetime_ps": 28, "percent_of_heat": 2.8}, {"branch": 3, "at": "q = (1/15, 1/15, 0)", "equivalent_wavevectors": 12, "frequency_cm-1": 47, "speed_km_per_s": 5.5, "lifetime_ps": 33, "percent_of_heat": 2.6}, {"branch": 3, "at": "q = (2/15, 1/15, 1/15)", "equivalent_wavevectors": 24, "frequency_cm-1": 79, "speed_km_per_s": 5.0, "lifetime_ps": 24, "percent_of_heat": 2.4}, {"branch": 3, "at": "q = (2/15, 0, 0)", "equivalent_wavevectors": 6, "frequency_cm-1": 58, "speed_km_per_s": 4.8, "lifetime_ps": 69, "percent_of_heat": 1.7}, {"branch": 3, "at": "q = (1/5, 1/15, 0)", "equivalent_wavevectors": 24, "frequency_cm-1": 92, "speed_km_per_s": 4.2, "lifetime_ps": 24, "percent_of_heat": 1.6}, {"branch": 3, "at": "q = (1/5, 2/15, 1/15)", "equivalent_wavevectors": 48, "frequency_cm-1": 110, "speed_km_per_s": 3.7, "lifetime_ps": 15, "percent_of_heat": 1.5}], "heat_capacity_weighted_anharmonic_linewidth_percent_of_frequency": 0.75, "cubic_forces_at_classical_thermal_displacements_percent_of_harmonic": 13, "four_phonon_percent_of_heat_carrying_phonons_scattering": 6, "tunnelling_percent_of_conductivity": 1}, "structure": {"cell": {"a": 3.851}, "sites": [["Ti", "1a", 0, 0, 0], ["Ir", "3c", 0, 0.5, 0.5]], "relaxed_in": "r²SCAN", "starting_structure": "a measured one from the Crystallography Open Database"}, "ground_state": {"method": "r²SCAN", "program": "dft", "energy_above_hull_meV_per_atom": 0, "magnetic_order": "none"}, "notes_on_the_results": {"notes": ["Its phonons live so long that scattering by electrons, which is left out, may well dominate. So the conductivity may be several times too high, and fall too fast with temperature.", "The conductivity would be 8% higher without four-phonon scattering, and 5% lower in the relaxation-time approximation.", "Our own correction for the longest sound waves, which phono3py's mesh samples poorly, gives 8% of the conductivity.", "A separate calculation of its harmonic spectrum, by frozen waves, found no imaginary mode at its own wavevectors.", "The remaining notes are on the crystal's structure and ground state.", "Learned potentials relaxed some other structures of this formula and put them higher, and DFT didn't calculate them, so one may still be lower."]}, "run_times": {"this_property": ["Drawing of randomly displaced supercells: 1 s on 4 vCPUs (AMD EPYC).", "r²SCAN single point, 68 runs: from 11 s (20 atoms, 60 k-points) to 65 s (32 atoms, 96 k-points) on 16 vCPUs, summing to 29 min.", "r²SCAN single point, 8 runs (16 atoms): from 28 s (75 k-points) to 45 s (84 k-points) on 4 vCPUs (AMD EPYC), summing to 5.1 min.", "phono3py and FourPhonon, phonon Boltzmann transport with three-phonon scattering and randomly sampled four-phonon processes, after a fit of force constants to given forces (4 atoms, 3,375 three-phonon q-points): 80 s on 16 vCPUs (Intel Xeon).", "Together these used 8.4 vCPU-hours."]}}